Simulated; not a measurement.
{"material": "amorphous Si₈₈Al₁₂ oxynitride with 66% N", "nominal_atomic_percent": {"Al": 4.88, "N": 39.16, "O": 20.17, "Si": 35.79}, "how_its_cells_were_made": "The learned potential PET-MAD-S 1.6 cooled 6 melts of about 100 atoms (starting temperature 3700 to 4200 K) at 82 to 91 K/ps, with its pressure corrected to DFT's, to 45% of their starting temperature, and then to 300 K in a few ps. VASP, in r²SCAN+rVV10 without spin, then relaxed each glass's atoms and volume at 0 K. Springs kept the hot anions from pairing. So fast a quench leaves more disorder than a real glass has, and the composition may really crystallise or unmix.", "cells": 6, "density": {"method": "The volume that VASP's r²SCAN+rVV10 gave after the learned potential's quench.", "known_error": "It was 4% from the measured density (root mean square) in 45 oxide glasses and dense films.", "g_per_cm3": 2.95}, "thermal_conductivity": {"method": "Calculated by the harmonic theory of Allen and Feldman, in r²SCAN+rVV10 without spin, by our plane-wave PAW DFT code. That relaxed each cell's atoms again at its volume, to 0.003 eV/Å, and found its force constants by perturbation theory, at 500 eV and Γ. They were interpolated to 4×4×4 wavevectors, with the long-ranged forces of the Born charges. A mode's diffusivity sums its couplings to the others by the heat flux, and we gave that sum's delta function a Gaussian's standard deviation of 1.7 to 1.8 meV, which is four spacings of the lower half of the modes. The modes have Bose–Einstein statistics, and the structure is frozen at every temperature. Anharmonicity, the long free paths of sound waves, any electrons' heat and a film's interfaces are left out.", "known_error": "It usually reads low, and it failed its check on films. For about 55 bulk oxide glasses at room temperature, it gave a median 0.8 of the measured value, and 0.65 to 1.1 for eight in ten. About a quarter of those were measured as diffusivities, which we multiplied by our own heat capacities. For 19 oxide and nitride films the median was 0.8 too, but that range was 0.5 to 1.6, and it predicted the changes between one laboratory's films no better than assuming none. In–Zn and In–Ga–Zn oxides read 0.45 to 0.75, and no oxide of Hf or Zr could be checked. Other temperatures are nearly unchecked, and the cold values can be much lower still, as Si₃N₄'s was at 100 K.", "numerical_tests": "In tests on three to fourteen oxide cells each, other k-points, a higher cutoff or HSE06 moved the value at 300 K by under 2%. Twice the atoms moved Al₂O₃'s by 2%, and SiO₂'s by −1 ± 8%. VASP's force constants, with our own sum, agreed within 3% in two cells.", "cautions": ["Some of these results are doubtful; see the notes after them."], "at_300_k_w_per_m_k": 1.31, "its_standard_error_over_the_cells": 0.04, "by_cell_at_300_k_w_per_m_k": {"1": 1.36, "2": 1.43, "3": 1.36, "4": 1.22, "5": 1.18, "6": 1.32}, "thermal_diffusivity_at_300_k_mm2_per_s": 0.632, "by_temperature_w_per_m_k": {"100 K": 0.49, "150 K": 0.785, "200 K": 1.01, "250 K": 1.18, "300 K": 1.31, "400 K": 1.49, "500 K": 1.59, "600 K": 1.66}, "notes_on_the_results": {"cautions": ["In every cell, halving or doubling the Gaussian changes the value at 100 K by 11 to 18%."]}}, "minimum_thermal_conductivity": {"method": "Cahill and Pohl's formula, for comparison, with the speeds of sound from Voigt's averages of VASP's r²SCAN+rVV10 elastic constants. For those a learned potential proposed how the ions follow a strain.", "known_error": "For about 75 oxides and nitrides, the value at 300 K was a median 1.0 times the measured one, and 0.7 to 1.6 for eight in ten. Such cells' Young's moduli average about a fifth under the measured ones, so the speeds are probably a tenth low.", "longitudinal_and_transverse_speeds_km_per_s": [9.11, 5.3], "at_300_k_w_per_m_k": 1.5, "at_high_temperature_w_per_m_k": 2.2}, "thermodynamics": {"method": "Our harmonic sums over the same r²SCAN+rVV10 modes of our DFT code, at constant volume.", "known_error": "They weren't checked against measurements. They leave out anharmonicity, expansion, the glass transition and the configurational entropy.", "heat_capacity_j_per_g_k": {"100 K": 0.181, "150 K": 0.335, "200 K": 0.476, "250 K": 0.599, "300 K": 0.703, "400 K": 0.859, "500 K": 0.963, "600 K": 1.03}, "vibrational_entropy_at_300_k_j_per_k_and_mole_of_atoms": 10.9, "zero_point_energy_mev_per_atom": 108.0}, "vibrations": {"method": "Our sums over the same harmonic r²SCAN+rVV10 modes and Allen–Feldman diffusivities of our DFT code, with the cells pooled. A participation ratio is 1 where all atoms share a mode's energy equally.", "known_error": "They weren't checked against measurements. In four cells of various glasses, VASP's wavenumbers agreed within about 5 cm⁻¹ (root mean square). So small a cell describes the lowest band poorly, and overstates a localised mode's participation ratio.", "columns": ["per cent of the modes", "their mean diffusivity in mm²/s", "per cent of the conductivity at 300 K", "their mean participation ratio at Γ", "per cent of the infrared intensity at Γ, by the Born charges of every cell"], "by_wavenumber_per_cm": {"0 to 100": [1.1, 2.492, 7.6, 0.31, 0.1], "100 to 200": [8.3, 0.923, 20.5, 0.45, 0.5], "200 to 300": [12.2, 0.754, 22.8, 0.47, 1.3], "300 to 400": [13.5, 0.665, 20.0, 0.49, 3.6], "400 to 500": [11.9, 0.546, 12.6, 0.47, 7.3], "500 to 600": [8.4, 0.471, 6.4, 0.44, 5.7], "600 to 700": [8.2, 0.381, 4.1, 0.37, 5.9], "700 to 800": [8.4, 0.238, 2.1, 0.3, 14.8], "800 to 900": [8.3, 0.211, 1.4, 0.23, 22.0], "900 to 1000": [8.1, 0.228, 1.2, 0.22, 20.2], "1000 to 1100": [6.2, 0.278, 0.8, 0.19, 10.9], "1100 to 1200": [4.0, 0.234, 0.3, 0.1, 6.1], "1200 to 1300": [1.2, 0.091, 0.0, 0.04, 1.3], "1300 to 1400": [0.1, 0.027, 0.0, 0.02, 0.3]}}, "dielectric_response": {"method": "Perturbation theory in r²SCAN+rVV10 by our DFT code, on a shifted 2×2×2 mesh, with the ions' part from the harmonic modes at Γ. One soft mode can dominate that part in a cell, so these are medians over every cell.", "known_error": "These weren't themselves checked against measurements. In 356 oxide cells both constants were a median 2% above those of a method in VASP, whose static constant erred by about 25% against measured oxides. That one was 1.6 to 1.8 times too high for five of nine films with much La or Zr, and only 0.4 to 0.6 of the four highest measured constants, those of Nb₂O₅, SrTa₂O₆, LaLuO₃ and a bismuth borate.", "electronic_dielectric_constant": 3.53, "static_dielectric_constant": 7.43, "mean_born_charges_e": {"Al": 2.8, "N": -2.31, "O": -1.98, "Si": 3.26}}, "run_times": ["r²SCAN+rVV10 relaxation, perturbation theory with a field and Allen–Feldman sums in our DFT code, 6 runs (96 to 103 atoms): 301 to 439 s each on 16 vCPUs (AMD EPYC)."]}